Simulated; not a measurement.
{"formula": "Rb3KI4", "space_group": "P2/c", "property": "relaxed structure and formation energy", "method": {"name": "r²SCAN+rVV10", "program": "our DFT code"}, "notes": ["A learned potential took the relaxation's first steps, and DFT finished it. No distortion of lower symmetry was looked for, except any that an order of spins or orbitals brings, so the crystal may be unstable against one.", "The values with spin–orbit coupling rest on a further run, with no atom moved. All the others leave it out. In our tests on six compounds, our DFT code and VASP differed by 0.01 eV per atom on average in the coupling's effect on the formation energy.", "The hull is built from a list of measured and predicted phases of these elements, in the same method. Most of those were relaxed by a learned potential and then loosely by DFT, which in a few left the potential's cell as it was.", "A label such as Rb1 counts that element's sites, in the structure's order.", "The formation energy is relative to bcc Rb, bcc K and solid I₂.", "Our list of phases has no other structure of this formula, so none was compared.", "The gap of a halide in r²SCAN+rVV10 is typically 25 to 35% too narrow, by our tests.", "With spin–orbit coupling a gap in r²SCAN+rVV10 is usually too narrow, so it needn't be nearer the real one than the gap without."], "structure": {"cell": {"a": 8.859, "b": 10.228, "c": 8.852, "beta": 109.48}, "sites": [["Rb", "2e", 0, 0.124, 0.25], ["Rb", "2e", 0, 0.6259, 0.25], ["Rb", "2f", 0.5, 0.3742, 0.25], ["K", "2f", 0.5, 0.8763, 0.25], ["I", "4g", 0.2535, 0.3705, 0.5047], ["I", "4g", 0.2587, 0.1208, 0.9992]], "relaxed_in": "r²SCAN+rVV10", "before_relaxation": {"source": "a calculated one from the Alexandria database", "space_group": "P2/c", "cell": {"a": 9.084, "b": 10.444, "c": 9.048, "beta": 109.36}, "sites": [["Rb", "2e", 0, 0.1254, 0.25], ["Rb", "2e", 0, 0.6269, 0.25], ["Rb", "2f", 0.5, 0.3734, 0.25], ["K", "2f", 0.5, 0.875, 0.25], ["I", "4g", 0.2531, 0.3717, 0.5046], ["I", "4g", 0.2582, 0.1197, 0.9992]]}}, "values": {"formation_energy_eV_per_atom": -1.705, "energy_above_hull_meV_per_atom": 1, "cohesive_energy_eV_per_atom": 2.86, "band_gap_eV": 4.45, "gap_is_direct": true, "least_direct_gap_eV": 4.45, "density_g_per_cm3": 3.53, "volume_Å3_per_atom": 47.26, "magnetic_order": "none", "formation_energy_with_spin_orbit_eV_per_atom": -1.691, "band_gap_with_spin_orbit_eV": 4.14, "least_direct_gap_with_spin_orbit_eV": 4.14, "dimensions_of_bonding": 3, "is_polar": false, "nearest_neighbours_Å": {"K–I": 3.55, "Rb–I": 3.61}, "neighbours": {"Rb1": "6 I (2 at 3.61, 2 at 3.62 and 2 at 3.68 Å) [RbI₆ octahedron]", "Rb2": "6 I (2 at 3.61, 2 at 3.67 and 2 at 3.68 Å) [RbI₆ octahedron]", "Rb3": "6 I (2 at 3.61 and 4 at 3.62 Å) [RbI₆ octahedron]", "K": "6 I (4 at 3.55 and 2 at 3.56 Å) [KI₆ octahedron]", "I1": "1 K at 3.56 Å and 5 Rb (1 at 3.61, 3 at 3.62 and 1 at 3.68 Å)", "I2": "2 K at 3.55 Å and 4 Rb (2 at 3.61, 1 at 3.67 and 1 at 3.68 Å)"}, "lowest_mixture_of_other_formulas": [{"formula": "RbI", "space_group": "Fm-3m", "share_of_atoms": 0.75, "formation_energy_eV_per_atom": -1.71, "structure_is_from": "the Materials Project"}, {"formula": "KI", "space_group": "Fm-3m", "share_of_atoms": 0.25, "formation_energy_eV_per_atom": -1.693, "structure_is_from": "the Materials Project"}], "energy_above_that_mixture_meV_per_atom": 1}, "notes_on_the_results": {"notes": ["The relaxed crystal is itself among the listed phases, one from Alexandria.", "No moments survive from a start with parallel spins.", "The band gap is direct, at Γ."], "on_the_method": {"known_error": "On compounds with a large volume per atom in our tests, it missed measured formation enthalpies by 0.06 eV per atom and volumes by 1.7% on average. Its competing phases and elements may have used any of our builds. Put on one zero, their energies agreed within 0.13 meV per atom in nine of ten, but about one magnetic run in fifty ended in another state."}}, "run_times": {"relaxation_and_ground_state": ["The learned potential PET-MAD, first guess at the structure, which DFT may not use (16 atoms): 15 s on 4 vCPUs (AMD EPYC).", "Our DFT code, r²SCAN+rVV10 single point (16 atoms, 16 k-points, spin-polarised): 25 s on 16 vCPUs (Intel Xeon).", "Our DFT code, r²SCAN+rVV10 single point (16 atoms, 8 k-points): 25 s on 4 vCPUs (Intel Xeon).", "Our DFT code, r²SCAN+rVV10 relaxation, 2 runs (16 atoms): 14 s (16 k-points, 5 steps) and 15 s (60 k-points, 2 steps) on 16 vCPUs (Intel Xeon).", "Our DFT code, r²SCAN+rVV10 single point with band energies (16 atoms, 16 k-points, bands at 59 k-points): 33 s on 16 vCPUs (Intel Xeon).", "Our DFT code, r²SCAN+rVV10 single point with band energies (16 atoms, 16 k-points, bands at 5 k-points): 29 s on 4 vCPUs (Intel Xeon).", "Our DFT code, r²SCAN+rVV10+SOC single point with band energies, 2 runs (16 atoms, 8 k-points): 30 s (bands at 11 k-points) and 58 s (with a search for the band edges over many further k-points) on 16 vCPUs (Intel Xeon).", "Together these used 51 vCPU-minutes."]}}